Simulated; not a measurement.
{"formula": "Pt2RhSe6", "space_group": "C2/m", "property": "orbital make-up of the electronic states", "method": {"name": "r²SCAN+rVV10, with Löwdin's projections of the states", "program": "our DFT code", "known_error": "In our tests on 61 crystals, our DFT code and VASP agreed within 0.05 eV on a centre and 1 point on a share nine times in ten, but another choice of orbitals often changes a share by 10 to 60% of itself, and typically moves a centre by 0.1 eV, or by 0.3 for an early metal's d and 0.7 for a metal's p."}, "notes": ["Our DFT code projects the states on free atoms' orbitals, made orthogonal by Löwdin's method, and our own script averages over energy, so counts and shares are approximate.", "A shell's centre is the mean energy of the middle 80% of its filled states, over all its element's atoms, and its marks are the means around their 10% and 90% points. Its count includes its share of the bonds, so a formally empty shell has one too.", "Energies are from the Fermi level, and states are counted down to −12 eV, or −17 for Se 4p. A shell may have gaps between its marks, so its centre is a mean and needn't be a level. Weight in a distant band can pull a mark far out, and the centre too.", "Densities of states are of both spins, and are converged to about 5%, except beside narrow peaks and in dips. Those at the Fermi level are averaged over about 0.1 eV, so beside a steep edge they take in its tail.", "The rest of the states lies in shells that aren't named, such as most elements' outer s, or in no orbital, as between the atoms. Most metals' empty p shells aren't projected on, so their neighbours' counts and shares take in part of that weight.", "These states are calculated without spin–orbit coupling, which would split Pt 5d and Se 4p."], "caution": "The crystal's structure or ground state is in some doubt; see the notes after the results.", "structure": {"cell": {"a": 11.959, "b": 3.717, "c": 8.178, "beta": 95.15}, "sites": [["Pt", "4i", 0.3333, 0, 0.6678], ["Rh", "2a", 0, 0, 0], ["Se", "4i", -0.0254, 0, 0.6967], ["Se", "4i", 0.3078, 0, 0.3573], ["Se", "4i", 0.3613, 0, 0.9757]], "relaxed_in": "r²SCAN+rVV10", "starting_structure": "a calculated one from the Alexandria database"}, "values": {"filled_shells": {"Pt 5d": {"electrons_per_atom": 8.4, "centre_eV": -4.1, "lower_mark_eV": -6.1, "upper_mark_eV": -2.0}, "Rh 4d": {"electrons_per_atom": 8.0, "centre_eV": -2.58, "lower_mark_eV": -5.1, "upper_mark_eV": -0.9}, "Se 4p": {"electrons_per_atom": 4.2, "centre_eV": -3.61, "lower_mark_eV": -6.3, "upper_mark_eV": -0.9}}, "states_at_the_fermi_level_per_eV_per_atom": 0.2, "mean_states_per_eV_per_atom_in_ranges_from_the_fermi_level": {"−1.5 to 0 eV": 0.66, "−0.3 to 0 eV": 0.24, "0 to 0.3 eV": 0.23, "0 to 1.5 eV": 0.3}, "shares_at_the_fermi_level_percent": {"Se 4p": 72, "Rh 4d": 14, "Pt 5d": 8, "the rest": 6}, "states_at_the_fermi_level_per_eV_per_atom_of_its_element": {"Pt 5d": 0.076, "Rh 4d": 0.25, "Se 4p": 0.22}}, "ground_state": {"method": "r²SCAN+rVV10", "program": "our DFT code", "energy_above_hull_meV_per_atom": 8, "magnetic_order": "none"}, "notes_on_the_results": {"notes": ["Within 1.5 eV of the Fermi level the density of states, per eV and atom and averaged over about 0.1 eV, is highest (1.03) at −1.20 eV. Within 1.5 eV of the Fermi level it is lowest (0.10) at +0.50 eV.", "The remaining notes are on the crystal's structure and ground state.", "The crystal's relaxation moved far from the starting structure."]}, "run_times": {"this_property": ["Our DFT code, r²SCAN+rVV10 single point with density of states (9 atoms, 500 k-points, 2,888-point k-mesh for the density of states): 68 s on 16 vCPUs (AMD EPYC)."]}}